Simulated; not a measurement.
{"formula": "Ca2Ge7O16", "space_group": "P-4b2", "property": "Seebeck coefficient against doping and temperature", "of": {"carriers": "electrons"}, "method": {"name": "Boltzmann equation at a constant relaxation time, on r²SCAN's bands with spin–orbit coupling", "program": "The DFT code and BoltzTraP2 26.3.1", "known_error": "In our only tests with gaps over 1 eV in r²SCAN, on three oxides and TiCoSb, whose gaps reach 2.2 eV, it fell short of all 14 measured coefficients, typically by a third. Our checks add no k-points between the lines that a note describes, so a value can occasionally be off by several times what they show, above all where many bands cross near an edge, as in a supercell."}, "notes": ["Each mass is that of one parabolic band with as many electrons and the same conductivity or Seebeck coefficient.", "The values without an axis are for grains of all orientations side by side.", "While one sign of carrier conducts, the coefficient depends on how the relaxation time changes with energy, and not on its length. The second set of values has scattering in proportion to the density of states, which in doped crystals missed measurements by more, nearly always falling short, and sometimes had the wrong sign.", "The highest power factor is sought among the dopings of 10¹⁷ to 10²¹ per cm³ that give the coefficient the carriers' own sign, and leave the Fermi level within 0.5 eV of the gap.", "Doping only moves the Fermi level in the static crystal's bands, which is crude at 10²¹ per cm³. Phonon drag and polarons are left out, and whether the crystal can be so doped or so heated isn't calculated.", "The remaining notes are on the crystal's structure and ground state.", "The gap in r²SCAN is typically 20 to 30% too narrow, by our tests."], "caution": "Some of these results are doubtful; see the notes after them.", "structure": {"cell": {"a": 11.372, "c": 4.651}, "sites": [["Ca", "4g", 0.1648, 0.6648, 0], ["Ge", "2d", 0, 0.5, 0.5], ["Ge", "4g", 0.3664, 0.8664, 0], ["Ge", "8i", 0.0666, 0.1875, 0.4904], ["O", "8i", 0.001, 0.3833, 0.2519], ["O", "8i", 0.0279, 0.2806, 0.7759], ["O", "8i", 0.0678, 0.8598, 0.3387], ["O", "8i", 0.1698, 0.2343, 0.2311]], "relaxed_in": "r²SCAN", "starting_structure": "a measured one from the Crystallography Open Database"}, "values": {"net_doping_per_cm3": [1e+18, 1e+19, 1e+20, 1e+21], "seebeck_coefficient_microvolt_per_K": {"300 K": [-371, -184, -55, null], "600 K": [-461, -267, -102, null], "900 K": [-515, -319, -141, null]}, "seebeck_coefficient_with_scattering_by_density_of_states_microvolt_per_K": {"300 K": [-326, -144, -33, null], "600 K": [-413, -221, -67, null], "900 K": [-464, -269, -98, null]}, "seebeck_coefficient_by_axis_microvolt_per_K": {"a": {"300 K": [-371, -184, -55, null], "600 K": [-462, -267, -103, null], "900 K": [-515, -319, -141, null]}, "c": {"300 K": [-371, -183, -54, null], "600 K": [-461, -267, -102, null], "900 K": [-515, -318, -141, null]}}, "conductivity_over_relaxation_time_1e18_per_ohm_m_s": {"300 K": [0.072, 0.71, 6.7, null], "600 K": [0.069, 0.69, 6.5, null], "900 K": [0.067, 0.67, 6.4, null]}, "conductivity_over_relaxation_time_by_axis_1e18_per_ohm_m_s": {"a": {"300 K": [0.071, 0.7, 6.6, null], "600 K": [0.069, 0.68, 6.5, null], "900 K": [0.067, 0.66, 6.3, null]}, "c": {"300 K": [0.073, 0.72, 6.7, null], "600 K": [0.07, 0.7, 6.6, null], "900 K": [0.068, 0.68, 6.4, null]}}, "fermi_level_above_the_conduction_band_bottom_eV": {"300 K": [-0.04, 0.03, 0.19, null], "600 K": [-0.15, -0.02, 0.18, null], "900 K": [-0.27, -0.08, 0.16, null]}, "conductivity_mass_in_electron_masses": {"300 K": [0.39, 0.4, 0.42, null], "600 K": [0.41, 0.41, 0.43, null], "900 K": [0.42, 0.42, 0.44, null]}, "seebeck_mass_in_electron_masses": {"300 K": [0.39, 0.39, 0.4, null], "600 K": [0.39, 0.39, 0.4, null], "900 K": [0.39, 0.39, 0.4, null]}, "highest_power_factor_over_relaxation_time_1e10_W_per_m_K2_s": {"300 K": 2.6, "600 K": 7.1, "900 K": 13}, "doping_at_that_power_factor_per_cm3": {"300 K": 2e+19, "600 K": 6e+19, "900 K": 1e+20}, "seebeck_coefficient_at_that_power_factor_microvolt_per_K": {"300 K": -132, "600 K": -132, "900 K": -136}, "gap_of_these_bands_eV": 3.85}, "ground_state": {"method": "r²SCAN", "program": "dft", "energy_above_hull_meV_per_atom": 2, "magnetic_order": "none"}, "notes_on_the_results": {"notes": ["The bands have a gap of 3.85 eV, against a gap of 3.85 eV without spin–orbit coupling.", "Within 0.3 eV of their bottom, the conduction bands have minima at Γ (one valley).", "The sums count the calculated bands' states within 1.2 eV of the band edges, with BoltzTraP2's limit on the Fermi function's argument (fd._FD_XMAX) set to 60. For the second set, our script finds the mean squared velocity at each energy in bins of 0.005 meV, on up to eight randomly shifted k-meshes.", "BoltzTraP2 interpolated the bands from 152 k-points that symmetry leaves distinct, and misses further points near the edges by about 2 meV. The crystal's lattice planes lie up to 11.4 Å apart, so each k-point near a band edge was put on a line of 12 across the zone, at right angles to those planes. As a check, the sums were repeated with lines of half as many, with other random shifts. That changes the given tables of Seebeck coefficients and conductivities by 1% or less, with a coefficient's size taken as at least 86 μV/K and at most 500.", "A null Seebeck coefficient at one doping is where the Fermi level would lie over 0.5 eV beyond the gap, which wasn't calculated."]}, "run_times": {"this_property": ["r²SCAN+SOC single point with band energies, 3 runs (50 atoms, 16 k-points): from 90 s (bands at 17 k-points) to 4.1 min (bands at 57 k-points) on 16 vCPUs, summing to 7.1 min.", "r²SCAN+SOC single point with band energies, 2 runs (50 atoms, 16 k-points): 5.4 min (bands at 55 k-points) and 11 min (bands at 54 k-points) on 16 vCPUs (Intel Xeon).", "BoltzTraP2, band interpolation and Boltzmann transport, 2 runs (50 atoms, 60 bands): 36 s (105 irreducible k-points) and 44 s (152 irreducible k-points) on 4 vCPUs (AMD EPYC).", "BoltzTraP2, band interpolation and search for valleys (50 atoms, 60 bands, 49 irreducible k-points): 2 s on 4 vCPUs (Intel Xeon).", "Together these used 6.5 vCPU-hours."]}}